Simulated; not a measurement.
{"subject": "MgZnO₂ with Ga on 12.5% of the Zn sites (2.6×10²¹ cm⁻³)", "series": ["Dopants on 12.5% of the Zn sites of MgZnO₂ (2.6×10²¹ cm⁻³)", "Ga on Zn in MgZnO₂"], "host": {"name": "MgZnO₂", "space_group": "Pmc2_1", "conventional_vectors_ang": {"a": [-3.265, 0.0, 0.0], "b": [0.0, 5.614, 0.0], "c": [0.0, 0.0, -5.153]}, "about": "Its lattice was relaxed beforehand in our DFT code, with r²SCAN. It's an ordered model of an alloy whose real crystals are usually disordered.", "conduction_edge_at": "Γ", "valence_edge_at": "Γ"}, "cell": {"about": "One neutral dopant in a periodic cell with the undoped lattice, so the dopants form an ordered array, all of them substitutional, with no pairs, clusters or compensating defects. It doesn't show whether so much can be dissolved, or how much of it would be active in a real sample. In particular, one neutral dopant can't form a negative DX centre by taking another's electron.", "formula": "Mg8Zn7O16Ga", "nearest_dopants_apart_ang": 7.6, "vectors_ang": [[0.0, -5.614, 5.153], [0.0, 5.614, 5.153], [-6.529, 0.0, -5.153]]}, "structure": {"method": "r²SCAN in VASP 6.6.1 (our patched build), on a k-mesh of 4×4×4, shifted off Γ, with our own optimiser. PBEsol first relaxed 6 starts with no symmetry in a cell of 64 atoms: the dopant on its site, with its neighbours moved out or in, with a bond broken in either of two ways, and shaken. r²SCAN then relaxed the lowest few there, each with the symmetry that it nearly had, and the best once more with no symmetry and a bond stretched. The lowest, and up to three others that might be lower at this concentration, were then relaxed in this cell. A form with less symmetry is taken only if it's lower by about 0.03 eV. In r²SCAN, a dopant whose valence differs from the replaced atom's began with a moment, and unless one is given lost it, or was lower without it. A hybrid's own relaxation, which wasn't run, might trap a carrier that this leaves free.", "site": "Zn site, beside 4 O", "point_group": "m", "keeps_the_site's_symmetry": true, "dopant's_move_ang": 0.01, "bonds_ang": ["O 1.880", "O 1.889", "O 1.889", "O 1.893"], "the_replaced_atom's_bonds_ang": ["O 1.972", "O 1.983", "O 1.983", "O 1.991"], "atoms_near_the_dopant_ang": ["Ga 0.000 0.000 0.000", "O 0.000 1.800 0.544", "O -1.550 -0.909 0.581", "O 1.550 -0.909 0.581", "O 0.000 -0.011 -1.893", "O 0.000 -0.005 3.141", "Mg -1.640 -0.913 -2.584", "Mg 1.640 -0.913 -2.584", "Mg 1.636 -0.908 2.590", "Mg -1.636 -0.908 2.590", "Zn 0.000 1.904 -2.590", "Zn 0.000 1.885 2.605", "Mg -1.640 2.796 -0.012", "Mg 1.640 2.796 -0.012", "Mg 1.631 -2.830 -0.006", "Mg -1.631 -2.830 -0.006", "Zn -3.290 0.020 -0.009", "Zn 3.290 0.020 -0.009", "O 1.625 -2.773 -1.974", "O -1.625 -2.773 -1.974", "O 0.000 -3.731 0.584"]}, "lattice_strain": {"method": "r²SCAN in VASP 6.6.1 (our patched build): the doped cell's stress, less the undoped cell's and corrected for the plane waves' cutoff and the forces left on its atoms, over the host's stiffness. This is the strain that would free the cell, to first order, averaged over the dopant's orientations. It includes the free carriers' own effect. The bands below are at the undoped lattice, and the gap's further change is the undoped host's under this strain, in r²SCAN.", "known_error": "Against measured lattices, for 17 dopants in Si, Ge, diamond, GaAs, GaSb and two oxides, the median error in the strain over the dopants' density was 0.25 Å³, or 9%, with every sign right, which passed our check. In those oxides, Nb's in SrTiO₃ was 1% too large, and Sn's in In₂O₃ 37% too small. It has no layered host.", "mean_linear_strain_percent": 0.321, "by_axis_percent": {"along a": 0.25, "along b": 0.243, "along c": 0.469}, "linear_strain_over_the_dopants'_density_ang3": 1.21, "gap's_further_change_eV": -0.033}, "bands": {"method": "Each method is a self-consistent run in VASP 6.6.1 (our patched build) on the structure above, with a Gaussian smearing of 0.08 eV and no spin–orbit coupling. Our own script unfolds its orbitals by projecting them on the host's Bloch states. A doped cell's band edge is where most of the weight of the host's edge state has gone, so the dopant's own states may lie in the gap beyond it. Where the dopant splits degenerate states, an edge or valley is the mean of those that fold onto one k-point of the cell. Changes are from the same cell with no dopant, and an edge's own shift is against the mean potential at the cores of the host's atoms beyond the dopant's neighbours. A share on an atom is that of the weight within all the atoms' spheres. Carriers count as free where over half of their orbital (or 35%, if that gives a whole number of them) lies on the host's few states nearest the edge, or nearly all on its nearest dozen, and the edge itself holds some. Two filled orbitals that share one such state evenly count as one. The plane waves reach 430 eV, with the PAW files Ga_d_GW, Mg_GW, O_GW and Zn_GW. The undoped host's Fermi surface for that many carriers comes from fine k-meshes of its primitive cell, in the same method, at 0 K, and gives the rigid bands' values. The unfolded band's shift and slope at one pair of k-points then give the values with the dopant, and those with the same carriers in a uniform background in its place. Those points lie away from the array's Bragg planes, on HSE06's surface for the nearest of 0.5, 1, 2 or 3 carriers in the cell. An ordered array also slows an orbital just by mixing in the host's states that it folds nearby, as a random alloy wouldn't. So the slope is divided by that which the same mixture of up to 14 of the nearest would have in the rigid bands. The Fermi level and the edges keep the array's repulsion between those states, except among nearly level ones, whose mean is taken. The optical mass is ne²/ε₀ωp², with ωp unscreened, so a measured plasma edge lies lower by about √ε∞. It has no enhancement by phonons. None of these functionals has the carriers' dynamical screening, which narrows a real doped crystal's gap, and only the hybrid has part of their exchange. The absorption edge is the lowest vertical transition that the carriers don't block, whether or not it's allowed, with no excitons or band tails. The band that holds no carriers is taken to shift as its edge does. The array folds host states near the conduction edge onto each other, and the dopant's self-consistent potential mixes them. The scattering potential is the root-mean-square matrix element between those that first become nearly level, about 1.88 eV from the edge and 0.96 Å⁻¹ apart, times the cell's volume. Where a second band is nearly level at the same wavevector, the mean includes the element with it too, which may be zero by symmetry. In the Born approximation the rate of scattering between them goes as its square. It isn't a mobility, and says nothing of scattering between other states. It's left out where the dopant mixes them strongly with further levels.", "known_error": "The masses missed our check against measured plasma energies: for 10 pairs of host and dopant, HSE06's median error was 32%, and the meta-GGAs' 19 to 34%. In HSE06, Mo in In₂O₃ got no mass, and counts as a miss. P in Ge was within 1%, Sn in In₂O₃ about 10% too light, C in GaAs 45% too heavy, and Nb in SrTiO₃ 65% too light. Two labs' masses for Al in ZnO themselves differ by a factor of 1.8. The rise of the absorption edge, or of the Fermi level over the valence edge, missed our check: for 10 donors in oxides and GaN, HSE06's was always above the measured one, by a median of 0.24 eV, or 82%, and the meta-GGAs' by 0.23 to 0.29 eV. It had the right order in 39 of the 41 pairs of one lab's samples that differ by over 0.05 eV. The gap's narrowing by carriers missed our check: for Si in β-Ga₂O₃ and Zn in GaAs, HSE06 gave only about 12% of that inferred from measurements, and the meta-GGAs about 5%. In our tests on F in ZnO and Al in Si, a cutoff of 620 eV with finer grids moved the meta-GGAs' change of gap, Fermi level and mass by at most 1%. For Al in 54 atoms of Si, a finer k-mesh moved HSE06's by 3%, 1% and under 1%. The array's shape matters. For 147 dopants in two shapes of cell, scaled to one concentration, r²SCAN's change of gap differed by a median of 0.012 eV (28% of it), and for one in ten by over 0.04 eV, or more than its own size. Between two shapes of cell, for 120 donors and acceptors in r²SCAN, the dopant's effect on the Fermi level differed by a median of 0.006 eV (2% of its depth), and for one in ten by over 0.04 eV (9%). Its effect on the mass differed by under 4% of the mass for nine in ten.", "HSE06, a screened hybrid": {"k_mesh": "3×3×3, through Γ", "spin": "It was run without spin.", "outcome": "Each dopant gives 1 free electron to the host's conduction band, or 2.6×10²¹ cm⁻³.", "undoped_gap_eV": 3.845, "gap_change_eV": -0.334, "conduction_edge": {"shift_eV": -0.458, "weight_kept_percent": 98, "on_the_dopant_percent": 6.6}, "valence_edge": {"shift_eV": -0.124, "weight_kept_percent": 90, "on_the_dopant_percent": 0.2, "split_between": [{"shift_eV": -0.498, "weight_percent": 11}, {"shift_eV": -0.074, "weight_percent": 79}]}, "free_electrons": {"with_the_dopant": {"fermi_level_above_the_conduction_edge_eV": 1.672, "fermi_level_above_the_valence_edge_eV": 5.182, "absorption_edge's_rise_eV": 1.358, "optical_mass_in_electron_masses": 0.55, "unscreened_plasma_energy_eV": 2.58}, "undoped_in_a_uniform_background": {"gap_change_eV": -0.304, "fermi_level_above_the_conduction_edge_eV": 1.692, "absorption_edge's_rise_eV": 1.409, "optical_mass_in_electron_masses": 0.547, "unscreened_plasma_energy_eV": 2.58}, "undoped_with_rigid_bands": {"fermi_level_above_the_conduction_edge_eV": 1.589, "absorption_edge's_rise_eV": 1.609, "optical_mass_in_electron_masses": 0.575, "optical_mass_by_axis": {"along a": 0.566, "along b": 0.584, "along c": 0.574}, "unscreened_plasma_energy_eV": 2.52, "states_at_the_fermi_level_per_eV_cm3": 3.3e+21}}, "band_at_the_fermi_surface": {"slope_over_the_undoped_band's": 1.05, "with_only_the_seven_nearest_put_down_to_the_array": 1.04, "with_the_array's_own_slowing": 1.02, "weight_kept_percent": 97, "on_the_dopant_percent": 7.0, "mostly_in_its_shell": "s", "on_the_replaced_atom_when_undoped_percent": 3.9}, "scattering_potential_for_electrons_eV_ang3": 26.0}, "r²SCAN, a meta-GGA": {"k_mesh": "6×6×6, shifted off Γ", "spin": "It was run without spin.", "outcome": "Each dopant gives 1 free electron to the host's conduction band, or 2.6×10²¹ cm⁻³.", "undoped_gap_eV": 2.657, "gap_change_eV": -0.098, "conduction_edge": {"shift_eV": -0.214, "weight_kept_percent": 98, "on_the_dopant_percent": 6.8}, "valence_edge": {"shift_eV": -0.116, "weight_kept_percent": 89, "on_the_dopant_percent": 0.2, "split_between": [{"shift_eV": -0.492, "weight_percent": 10}, {"shift_eV": -0.07, "weight_percent": 79}]}, "free_electrons": {"with_the_dopant": {"fermi_level_above_the_conduction_edge_eV": 1.555, "fermi_level_above_the_valence_edge_eV": 4.113, "absorption_edge's_rise_eV": 1.473, "optical_mass_in_electron_masses": 0.603, "unscreened_plasma_energy_eV": 2.46}, "undoped_in_a_uniform_background": {"gap_change_eV": -0.062, "fermi_level_above_the_conduction_edge_eV": 1.576, "absorption_edge's_rise_eV": 1.53, "optical_mass_in_electron_masses": 0.599, "unscreened_plasma_energy_eV": 2.47}, "undoped_with_rigid_bands": {"fermi_level_above_the_conduction_edge_eV": 1.563, "absorption_edge's_rise_eV": 1.579, "optical_mass_in_electron_masses": 0.601, "optical_mass_by_axis": {"along a": 0.591, "along b": 0.612, "along c": 0.599}, "unscreened_plasma_energy_eV": 2.47, "states_at_the_fermi_level_per_eV_cm3": 3.4e+21}, "rigid_bands'_change_with_spin_orbit_coupling": {"fermi_level's_depth_eV": -0.001, "optical_mass_percent": 0}}, "band_at_the_fermi_surface": {"slope_over_the_undoped_band's": 1.0, "with_only_the_seven_nearest_put_down_to_the_array": 0.99, "with_the_array's_own_slowing": 0.98, "weight_kept_percent": 97, "on_the_dopant_percent": 7.2, "mostly_in_its_shell": "s", "on_the_replaced_atom_when_undoped_percent": 3.9}, "scattering_potential_for_electrons_eV_ang3": 23.0}, "TASK, a meta-GGA made for band gaps": {"k_mesh": "6×6×6, shifted off Γ", "spin": "It was run without spin.", "outcome": "Each dopant gives 1 free electron to the host's conduction band, or 2.6×10²¹ cm⁻³.", "undoped_gap_eV": 3.776, "gap_change_eV": -0.221, "conduction_edge": {"shift_eV": -0.329, "weight_kept_percent": 98, "on_the_dopant_percent": 7.9}, "valence_edge": {"shift_eV": -0.109, "weight_kept_percent": 87, "on_the_dopant_percent": 0.1, "split_between": [{"shift_eV": -0.499, "weight_percent": 8}, {"shift_eV": -0.068, "weight_percent": 79}]}, "free_electrons": {"with_the_dopant": {"fermi_level_above_the_conduction_edge_eV": 1.48, "fermi_level_above_the_valence_edge_eV": 5.036, "absorption_edge's_rise_eV": 1.274, "optical_mass_in_electron_masses": 0.599, "unscreened_plasma_energy_eV": 2.47}, "undoped_in_a_uniform_background": {"gap_change_eV": -0.184, "fermi_level_above_the_conduction_edge_eV": 1.511, "absorption_edge's_rise_eV": 1.34, "optical_mass_in_electron_masses": 0.593, "unscreened_plasma_energy_eV": 2.48}, "undoped_with_rigid_bands": {"fermi_level_above_the_conduction_edge_eV": 1.484, "absorption_edge's_rise_eV": 1.498, "optical_mass_in_electron_masses": 0.599, "optical_mass_by_axis": {"along a": 0.585, "along b": 0.621, "along c": 0.593}, "unscreened_plasma_energy_eV": 2.47, "states_at_the_fermi_level_per_eV_cm3": 3.4e+21}}, "band_at_the_fermi_surface": {"slope_over_the_undoped_band's": 1.0, "with_only_the_seven_nearest_put_down_to_the_array": 1.0, "with_the_array's_own_slowing": 0.97, "weight_kept_percent": 96, "on_the_dopant_percent": 9.2, "mostly_in_its_shell": "s", "on_the_replaced_atom_when_undoped_percent": 4.3}, "scattering_potential_for_electrons_eV_ang3": 29.0}, "LAK, a meta-GGA made for gaps and bonding": {"k_mesh": "6×6×6, shifted off Γ", "spin": "It was run without spin.", "outcome": "Each dopant gives 1 free electron to the host's conduction band, or 2.6×10²¹ cm⁻³.", "undoped_gap_eV": 2.852, "gap_change_eV": -0.079, "conduction_edge": {"shift_eV": -0.194, "weight_kept_percent": 98, "on_the_dopant_percent": 7.1}, "valence_edge": {"shift_eV": -0.115, "weight_kept_percent": 88, "on_the_dopant_percent": 0.2, "split_between": [{"shift_eV": -0.481, "weight_percent": 10}, {"shift_eV": -0.066, "weight_percent": 78}]}, "free_electrons": {"with_the_dopant": {"fermi_level_above_the_conduction_edge_eV": 1.542, "fermi_level_above_the_valence_edge_eV": 4.316, "absorption_edge's_rise_eV": 1.476, "optical_mass_in_electron_masses": 0.598, "unscreened_plasma_energy_eV": 2.47}, "undoped_in_a_uniform_background": {"gap_change_eV": -0.029, "fermi_level_above_the_conduction_edge_eV": 1.561, "absorption_edge's_rise_eV": 1.545, "optical_mass_in_electron_masses": 0.595, "unscreened_plasma_energy_eV": 2.48}, "undoped_with_rigid_bands": {"fermi_level_above_the_conduction_edge_eV": 1.553, "absorption_edge's_rise_eV": 1.566, "optical_mass_in_electron_masses": 0.596, "optical_mass_by_axis": {"along a": 0.587, "along b": 0.606, "along c": 0.595}, "unscreened_plasma_energy_eV": 2.47, "states_at_the_fermi_level_per_eV_cm3": 3.4e+21}}, "band_at_the_fermi_surface": {"slope_over_the_undoped_band's": 1.0, "with_only_the_seven_nearest_put_down_to_the_array": 1.0, "with_the_array's_own_slowing": 0.98, "weight_kept_percent": 97, "on_the_dopant_percent": 7.5, "mostly_in_its_shell": "s", "on_the_replaced_atom_when_undoped_percent": 4.0}, "scattering_potential_for_electrons_eV_ang3": 24.0}, "agreement": "The methods agree on the number of free carriers. At the undoped lattice the gap narrows in HSE06, r²SCAN, TASK and LAK. Against the rigid bands', the optical mass changes by no more than 8% in HSE06, r²SCAN, TASK and LAK."}, "run_times": ["PBEsol relaxation of a doped cell in VASP, 6 runs (64 atoms): 301 to 588 s each on 8 vCPUs (AMD EPYC, Intel Xeon).", "r²SCAN relaxation of a doped cell in VASP, 2 runs (64 atoms): 1,257 to 1,298 s each on 32 vCPUs (AMD EPYC).", "r²SCAN relaxation of a doped cell in VASP (32 atoms): 430 s on 16 vCPUs (AMD EPYC).", "r²SCAN bands of the doped cell in VASP (32 atoms): 288 s on 32 vCPUs (AMD EPYC).", "r²SCAN stress of the doped cell in VASP (32 atoms): 684 s on 32 vCPUs (Intel Xeon).", "r²SCAN stress of the undoped cell in VASP (32 atoms): 444 s on 32 vCPUs (AMD EPYC).", "r²SCAN bands of the undoped cell in VASP (32 atoms): 404 s on 32 vCPUs (AMD EPYC).", "r²SCAN bands of the undoped cell with carriers in a uniform background in VASP (32 atoms): 374 s on 32 vCPUs (Intel Xeon).", "TASK bands of the doped cell in VASP (32 atoms): 373 s on 32 vCPUs (AMD EPYC).", "TASK bands of the undoped cell in VASP (32 atoms): 360 s on 32 vCPUs (AMD EPYC).", "TASK bands of the undoped cell with carriers in a uniform background in VASP (32 atoms): 343 s on 32 vCPUs (AMD EPYC).", "LAK bands of the doped cell in VASP (32 atoms): 503 s on 32 vCPUs (AMD EPYC).", "LAK bands of the undoped cell in VASP (32 atoms): 574 s on 32 vCPUs (Intel Xeon).", "LAK bands of the undoped cell with carriers in a uniform background in VASP (32 atoms): 384 s on 32 vCPUs (AMD EPYC).", "HSE06 bands of the doped cell in VASP (32 atoms): 2,682 s on 32 vCPUs (Intel Xeon).", "HSE06 bands of the undoped cell in VASP (32 atoms): 1,768 s on 32 vCPUs (Intel Xeon).", "HSE06 bands of the undoped cell with carriers in a uniform background in VASP (32 atoms): 2,366 s on 32 vCPUs (AMD EPYC)."]}